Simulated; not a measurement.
{"formula": "SrCrF5", "space_group": "P2_1/c", "property": "altermagnetism and spin splitting", "method": {"name": "r²SCAN+U (U = 1 eV on Cr)", "program": "dft", "known_error": "Its classing of a given order agreed with a second analysis for all 137 antiferromagnets in our tests, so it is as sure as the calculated order and structure."}, "notes": ["These values belong to the calculated collinear order, which may well not be the real one, and another order would have others.", "The remaining notes are on the crystal's structure and ground state.", "In our tests on five chlorides and bromides, the gap in r²SCAN with a U was up to 1.5 eV too narrow. We have tested no fluoride, whose gap may be several eV too narrow.", "r²SCAN+U can choose the wrong magnetic order, or give one to a crystal that really has none."], "caution": "Some of these results are doubtful; see the notes after them.", "values": {"is_altermagnet": false, "largest_spin_moment_within_a_sphere_μB": 2.36, "best_other_order_less_best_altermagnet_meV_per_magnetic_atom": 0.0}, "structure": {"cell": {"a": 5.626, "b": 10.537, "c": 7.706, "beta": 109.51}, "sites": [["Sr", "4e", 0.0322, 0.0206, 0.2569], ["Cr", "4e", 0.3887, 0.2464, 0.5978], ["F", "4e", 0.1074, 0.1301, 0.5544], ["F", "4e", 0.155, 0.1159, 0.0079], ["F", "4e", 0.3394, 0.6443, 0.3624], ["F", "4e", 0.3619, 0.2096, 0.3406], ["F", "4e", 0.4003, 0.6071, 0.8177]], "relaxed_in": "r²SCAN+U (U = 1 eV on Cr)", "starting_structure": "a guess, made by putting other elements into a known structure and scaling its cell"}, "ground_state": {"method": "r²SCAN+U", "program": "dft", "energy_above_hull_meV_per_atom": 26, "magnetic_order": "antiferromagnetic", "kind_of_order_is_decided_in_this_method": false}, "notes_on_the_results": {"notes": ["In the calculated order, spins are opposed in all of the Cr–Cr pairs at 3.85 Å. The real crystal's pattern can be another.", "It isn't an altermagnet, since an inversion takes one spin's atoms to the other's, which makes the two spins' bands the same at every k-point. Of the orders that were searched, the best altermagnet lies within 0.5 meV per Cr of it, which is too close to rank. That compares the best order of each sort on the structure and k-points of the search's rougher runs, and so leaves out what each gains by relaxing. The two oppose about the same shares of the near pairs of spins, so a list of orders by those shares may show them as one.", "The remaining notes are on the crystal's structure and ground state.", "The crystal lies 26 meV per atom above another structure of this formula, one built by analogy with a form of BaCrF₅, in space group P2_12_12_1.", "The magnetic order is undecided, since the lowest states are too close to rank with confidence.", "The gap depends on the order: in r²SCAN+U and on the same k-points, another state, with a net moment of 1.5 μB per formula unit, has a gap that is 0.43 eV narrower."]}}